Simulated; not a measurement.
{"film": "amorphous In–Ga–Zn oxide (In:Ga:Zn = 2:3:1)", "defect": "one added H", "series": "Added H atoms in amorphous In–Ga–Zn oxide (In:Ga:Zn = 2:3:1), from site to site", "method": "Plane-wave PAW DFT in our DFT code, at the one k-point (¼, ¼, ¼) and at the film's own fixed lattice. r²SCAN found the structures, with the middle of a smooth cutoff at 330 eV in the searches and then at 540 eV. HSE06, DD-PBE0 and HISS are single points at those structures, at 510 eV. DD-PBE0 has 1/ε∞ = 0.282 of exact exchange, by the film's calculated ε∞, and HISS is a double range-separated hybrid. An even number of electrons was relaxed without spin, and then tested for a lower magnetic state in r²SCAN, but in the hybrids only at saddles with a narrow gap. \"HSE06, relaxed\" is no single point, but has each structure converged again in HSE06. At each charge DFT relaxed starting structures about the site, and for a full shell that stayed there a learned potential proposed more. The lowest form at the site was taken, which needn't be the lowest in the cell. Where hops were searched, it then settled, step by step, into any lower minimum that it reaches with its electrons kept, either over less than 0.2 eV or, if that minimum is no hop away, by a way no higher than its lowest hop. Values are for the settled form unless they say otherwise. H was searched throughout one sphere, of radius 3.5 Å about an O, so its forms lie at different places. At +1 it's a hydroxyl. At −1 it was searched as H⁻ on metal, and separately as a hydroxyl beside two electrons that metals trap within 4.2 Å of the H, and a level takes the lower of those in each method unless it says otherwise. That second search mostly began by drawing two metals together as the O between them made way. It had no learned potential, hops or settling, so how fast its form arises is unknown, and charge 0 wasn't started from it. A hop moves an O or H by over 1.5 Å to another site, or changes what an H is bonded to. It keeps any trapped electrons at every minimum and saddle on its way, and in r²SCAN has a barrier back of at least 0.15 eV. Its barrier is r²SCAN's highest saddle over the start, with no zero-point energy or correction for images. Where it has several, those within 0.1 eV of that one were tested too, and some lower ones, as where its prefactor is large. Its rate adds the waiting time over any of them that lengthens the wait by a quarter or more in some method. An untested one may still be the slowest. A rate is along that one way, and counts no time in any minimum but the start. A hop's end may fall further. A single hop may be undone, so these aren't the activation energies of diffusion. Climbing-image nudged elastic bands (NEBs) ran towards the likeliest neighbouring minima. A saddle was sought at each hump, and any that converged was relaxed down both sides, until saddles, or NEBs with no hump, joined the two ends, or a few rounds had run. The lowest hops found are given, with each sort of end in turn. Rates are from harmonic transition-state theory with quantum modes and no thermal expansion, times Skodje and Truhlar's tunnelling factor for a parabolic barrier. A prefactor is one saddle's rate divided by exp(−barrier/kT), so it includes the zero-point energy, which the barrier leaves out. Every method's rate has r²SCAN's prefactor, in which any other mode within 15 cm⁻¹ of zero counts as 15. The modes are the whole cell's, at the lower cutoff. Structures and charges are r²SCAN's. In, Ga and Zn count as bonded to O within 2.65, 2.35 and 2.5 Å, and to H within 2.45, 2.2 and 2.25. A bond to O is broken or made if it passes that by 0.15 Å on both sides. Coordinates are in Å from the O, the vacant site, the H or the middle of two H.", "film's_making": "The film is modelled by 8 cubic, periodic and stoichiometric cells of 174 atoms, with no surface and no hydrogen of their own. A learned potential cooled each from a melt, at 10 K/ps from 1,900 to 700 K, at no pressure. r²SCAN relaxed the cells to zero pressure, though a cube keeps a shear stress of about 1 GPa, and aged them: it put a vacancy (neutral, and +2) or a proton at each O, or a hydride beside each metal atom, relaxed, undid that and relaxed again, and kept any form that was over 0.04 eV lower with no O–O or metal–metal bond. A wider search can still find lower ones. A sputtered or ALD film isn't made so, and its structure may differ.", "known_errors": "At 34 sites r²SCAN's search was repeated with twice the effort and another seed. Of their 50 lowest barriers, 37 stayed within 0.05 eV. The rest moved by a median of 24%, and three several-fold, mostly as the defect began in another form. At the full cutoff and with opposite finite differences, 12 hops' r²SCAN prefactors moved by 0.08 of a decade (root mean square; 20%), but the harmonic approximation itself wasn't tested. Converged again in cells eight times as large, in r²SCAN at the lower cutoff, 61 barriers moved by 0.10 eV (root mean square; 12% of their mean), and most where the defect rearranges the film widely. Nine more had saddles whose filled level lay over r²SCAN's conduction edge or within 0.3 eV of it, and at least four of those ionised. Even with their electrons kept at the defect, the nine fell by 25% on average (17% in HSE06 at those structures), and two by over 75%. At the same structures, 31 r²SCAN barriers differed in VASP by 0.05 eV (root mean square; 6%). Against the RPA at the same structures, 36 barriers of defects with H were on average 12% lower in r²SCAN, and 7 to 8% in HSE06 and DD-PBE0, while HISS's scattered by 12%. For 24 of bare vacancies, the root mean square difference was 5% in HSE06 and DD-PBE0, 10% in r²SCAN and 14% in HISS. ", "lab_check": "We found no measurement of single hops in a film, or of H⁻'s, so only H⁺'s long-range diffusion was tested. For H⁺ in crystalline In₂O₃, HSE06's diffusivity at 450 °C was 6 times the measured one, within our bar of 30 times, but its activation energy was 44% (0.21 eV) too high, which misses our bar of 25%. In amorphous InGaZnO₄, HSE06's diffusivity (a geometric mean of eight cells) was off from four measured ones by a factor of 12 (from the logarithms' root mean square), within the bar of 30, being about 12 times too low at 100 °C and 19 times too high at 400. Its activation energy was 54% (0.44 eV) over the slope through those four, which misses the bar of 25%, and the other methods' were 46 to 68% over. The search was widened after the first comparison, in which HSE06 had a factor of 14 and 61%. The four are from one study, by way of a later paper's figure, of films rich in H whose ratio we took to be 1:1:1, and don't lie on one line: deuterium's slope up to 200 °C is 0.89 eV, and H's from 300 °C is 1.29. In crystalline ZnO, where we set no bar as measured slopes disagree, HSE06's diffusivity at 300 °C was about 85 times two measured ones, which traps may lower. Models of films' anneals and transistors' drift that were built on like calculations have missed their tests against measurements.", "cell": {"atoms": "In24 Ga36 Zn12 O102", "side_Å": 12.98, "film's_density_g/cm³": 5.81}, "site": "cell 7, site 98, an O that was chosen at random, apart from its cell's others", "charges": [{"charge": "+1", "start": {"hydrogen_is": "a hydroxyl", "hydrogen": [{"nearest_O_Å": 0.993, "next_O_Å": 1.61, "between_those_O_Å": 2.6, "nearest_O's_metals": "Ga at 1.87 Å (4 O), Ga at 2.26 Å (5 O), In at 2.32 Å (6 O)", "Bader_charge_e": 0.62}]}, "search": "16 relaxations at neighbouring places, 45 NEBs and 54 saddles", "hops": [{"hop": "the proton moves to another O", "saddles_on_the_way": 3, "H_moves_Å": [3.39], "film's_change": {"furthest_move": "Ga by 1.57 Å", "move_over_0.5_Å": "1 Ga, 6 O, 1 In and 1 Zn", "bonds_broken": "2 In–O, 3 Ga–O and 1 Zn–O", "bonds_made": "1 In–O, 2 Ga–O and 2 Zn–O"}, "saddle": {"its_unstable_mode_moves_most": "H", "hydrogen": [{"nearest_O_Å": 0.979, "next_O_Å": 1.89, "between_those_O_Å": 2.68, "nearest_O's_metals": "Ga at 1.94 Å (4 O), Zn at 2.12 Å (5 O), In at 2.24 Å (6 O)", "Bader_charge_e": 0.6}], "atoms_within_3.5_Å_of_the_moving_H_xyz": "H 0.00 0.00 0.00; O -0.83 0.29 -0.42; O 1.41 -1.18 -0.43; Zn -0.36 -1.12 -1.94; O 1.35 1.94 0.41; Ga -2.31 -0.06 0.79; Zn 0.38 -2.26 1.03; In -0.16 2.36 -0.96; In 2.53 0.23 0.70; O 1.32 -0.80 2.24; O -0.66 -2.71 -0.73; O -1.74 0.95 2.22; O -2.32 -1.77 1.23; O 1.26 -0.92 -3.12", "imaginary_wavenumber_cm⁻¹": 56}, "end": {"hydrogen_is": "a hydroxyl", "hydrogen": [{"nearest_O_Å": 0.967, "next_O_Å": 2.22, "between_those_O_Å": 3.02, "nearest_O's_metals": "Zn at 2.01 Å (5 O), In at 2.16 Å (6 O)", "Bader_charge_e": 0.58}]}, "end_over_the_start_eV": {"r²SCAN": 0.11, "HSE06": 0.15, "DD-PBE0": 0.14, "HISS": 0.13, "HSE06, relaxed": 0.16}, "barrier_eV": {"r²SCAN": 0.61, "HSE06": 0.65, "DD-PBE0": 0.65, "HISS": 0.68, "HSE06, relaxed": 0.66}, "barrier's_range_across_methods": {"eV": 0.07, "percent_of_their_mean": 10}, "zero-point_change_eV": -0.04, "rates": {"100 °C": {"prefactor_THz": 160.0, "log10_of_the_rate_per_second": {"r²SCAN": 5.9, "HSE06": 5.4, "DD-PBE0": 5.4, "HISS": 5.0, "HSE06, relaxed": 5.3}, "range_in_decades": 0.9, "H's_rate_over_D's": 1.0}, "250 °C": {"prefactor_THz": 150.0, "log10_of_the_rate_per_second": {"r²SCAN": 8.3, "HSE06": 7.9, "DD-PBE0": 7.9, "HISS": 7.6, "HSE06, relaxed": 7.8}, "range_in_decades": 0.6, "H's_rate_over_D's": 1.0}, "400 °C": {"prefactor_THz": 150.0, "log10_of_the_rate_per_second": {"r²SCAN": 9.6, "HSE06": 9.3, "DD-PBE0": 9.3, "HISS": 9.1, "HSE06, relaxed": 9.2}, "range_in_decades": 0.5, "H's_rate_over_D's": 1.0}}}, {"hop": "the proton moves to another O", "saddles_on_the_way": 2, "at_the_highest": "H turns on its O", "H_moves_Å": [2.75], "film's_change": {"furthest_move": "O by 0.84 Å", "move_over_0.5_Å": "2 O", "bonds_broken": "1 Zn–O"}, "saddle": {"its_unstable_mode_moves_most": "H", "hydrogen": [{"nearest_O_Å": 0.971, "next_O_Å": 2.12, "between_those_O_Å": 2.8, "nearest_O's_metals": "Ga at 1.97 Å (5 O), Zn at 2.05 Å (4 O), In at 2.55 Å (6 O)", "Bader_charge_e": 0.58}], "atoms_within_3.5_Å_of_the_moving_H_xyz": "H 0.00 0.00 0.00; O -0.61 0.32 0.68; O 1.65 -1.29 0.33; Zn -0.61 2.17 -0.21; In -0.27 -2.20 0.56; O -1.04 0.35 -2.31; O 1.82 1.25 1.39; Ga -2.47 -0.14 1.11; O -2.16 -1.68 -0.21; O 1.06 2.25 -1.29; Ga 2.54 1.71 -0.24; Ga 2.60 -0.54 1.76; Ga 0.42 1.28 -2.89; Zn -0.15 0.72 3.11; O 0.48 -3.00 -1.23; O -2.05 1.08 2.58", "imaginary_wavenumber_cm⁻¹": 339}, "end": {"hydrogen_is": "a hydroxyl", "hydrogen": [{"nearest_O_Å": 1.01, "next_O_Å": 1.6, "between_those_O_Å": 2.58, "nearest_O's_metals": "Ga at 1.96 Å (5 O), Zn at 2.00 Å (4 O), In at 2.29 Å (6 O)", "Bader_charge_e": 0.62}]}, "end_over_the_start_eV": {"r²SCAN": 0.27, "HSE06": 0.23, "DD-PBE0": 0.22, "HISS": 0.17, "HSE06, relaxed": 0.22}, "barrier_eV": {"r²SCAN": 0.76, "HSE06": 0.76, "DD-PBE0": 0.76, "HISS": 0.76, "HSE06, relaxed": 0.76}, "barrier's_range_across_methods": {"eV": 0.01, "percent_of_their_mean": 1}, "zero-point_change_eV": -0.01, "rates": {"100 °C": {"prefactor_THz": 9.6, "log10_of_the_rate_per_second": {"r²SCAN": 2.8, "HSE06": 2.7, "DD-PBE0": 2.7, "HISS": 2.8, "HSE06, relaxed": 2.7}, "range_in_decades": 0.1, "H's_rate_over_D's": 1.3}, "250 °C": {"prefactor_THz": 10.0, "log10_of_the_rate_per_second": {"r²SCAN": 5.7, "HSE06": 5.7, "DD-PBE0": 5.7, "HISS": 5.7, "HSE06, relaxed": 5.7}, "range_in_decades": 0.1, "H's_rate_over_D's": 1.2}, "400 °C": {"prefactor_THz": 11.0, "log10_of_the_rate_per_second": {"r²SCAN": 7.4, "HSE06": 7.3, "DD-PBE0": 7.4, "HISS": 7.4, "HSE06, relaxed": 7.3}, "range_in_decades": 0.1, "H's_rate_over_D's": 1.2}}}, {"hop": "the proton moves to another O", "saddles_on_the_way": 3, "at_the_highest": "a rearrangement on the way", "H_moves_Å": [2.5], "film's_change": {"furthest_move": "O by 0.78 Å", "move_over_0.5_Å": "1 O", "bonds_broken": "2 In–O and 1 Ga–O", "bonds_made": "1 Ga–O"}, "saddle": {"its_unstable_mode_moves_most": "H", "hydrogen": [{"nearest_O_Å": 0.993, "next_O_Å": 1.71, "between_those_O_Å": 2.57, "nearest_O's_metals": "Ga at 1.91 Å (4 O), In at 2.23 Å (5 O), Ga at 2.23 Å (5 O)", "Bader_charge_e": 0.61}], "atoms_within_3.5_Å_of_the_moving_H_xyz": "H 0.00 0.00 0.00; O 0.28 -0.95 0.00; O 0.24 1.48 0.82; Ga 1.44 -0.68 1.49; O -2.19 0.26 0.65; Ga 1.19 1.93 -0.68; In -1.81 -1.72 0.12; Zn -1.92 1.97 -0.46; O 0.24 -0.34 2.91; O 2.32 0.86 -1.61; O -0.30 2.46 -1.73; Ga 0.94 -2.55 -1.41; Zn -1.56 0.81 2.60; O 2.97 0.17 1.18; O -0.92 -2.88 -1.37; O 2.56 -2.15 -0.69", "imaginary_wavenumber_cm⁻¹": 101}, "end": {"hydrogen_is": "a hydroxyl", "hydrogen": [{"nearest_O_Å": 0.987, "next_O_Å": 1.84, "between_those_O_Å": 2.75, "nearest_O's_metals": "Ga at 1.97 Å (5 O), Ga at 2.09 Å (5 O), In at 2.26 Å (5 O)", "Bader_charge_e": 0.6}]}, "end_over_the_start_eV": {"r²SCAN": 0.55, "HSE06": 0.61, "DD-PBE0": 0.63, "HISS": 0.74}, "barrier_eV": {"r²SCAN": 0.84, "HSE06": 0.88, "DD-PBE0": 0.89, "HISS": 0.97, "HSE06, relaxed": 0.87}, "barrier's_range_across_methods": {"eV": 0.13, "percent_of_their_mean": 14}, "zero-point_change_eV": -0.06, "rates": {"100 °C": {"prefactor_THz": 160.0, "log10_of_the_rate_per_second": {"r²SCAN": 2.8, "HSE06": 2.4, "DD-PBE0": 2.2, "HISS": 1.1, "HSE06, relaxed": 2.4}, "range_in_decades": 1.7, "H's_rate_over_D's": 1.1}, "250 °C": {"prefactor_THz": 130.0, "log10_of_the_rate_per_second": {"r²SCAN": 6.0, "HSE06": 5.7, "DD-PBE0": 5.5, "HISS": 4.8, "HSE06, relaxed": 5.7}, "range_in_decades": 1.2, "H's_rate_over_D's": 1.0}, "400 °C": {"prefactor_THz": 120.0, "log10_of_the_rate_per_second": {"r²SCAN": 7.7, "HSE06": 7.5, "DD-PBE0": 7.4, "HISS": 6.8, "HSE06, relaxed": 7.5}, "range_in_decades": 1.0, "H's_rate_over_D's": 1.0}}, "notes": ["At the end, relaxing in HSE06 led to another structure, with a move of 0.5 Å, so that has no value."]}, {"hop": "the proton moves to another O", "saddles_on_the_way": 4, "H_moves_Å": [3.44], "film's_change": {"furthest_move": "Ga by 0.97 Å", "move_over_0.5_Å": "1 Ga and 1 O", "bonds_broken": "1 In–O and 2 Ga–O", "bonds_made": "2 Ga–O"}, "saddle": {"its_unstable_mode_moves_most": "H", "hydrogen": [{"nearest_O_Å": 1.166, "next_O_Å": 1.24, "between_those_O_Å": 2.35, "nearest_O's_metals": "Ga at 1.86 Å (4 O), In at 2.20 Å (6 O), In at 2.42 Å (6 O)", "Bader_charge_e": 0.6}], "atoms_within_3.5_Å_of_the_moving_H_xyz": "H 0.00 0.00 0.00; O 0.66 0.96 0.07; O -0.92 -0.76 0.32; In -0.85 1.07 1.67; Ga -0.99 -1.41 -1.41; In 2.28 -0.35 1.32; Ga 0.70 2.32 -1.19; O 1.42 -2.20 0.71; O 0.65 -1.52 -2.17; O 0.71 0.00 2.81; Ga -0.27 -2.79 0.91; O -2.27 -0.43 -2.23; O 3.27 -0.80 -0.70; O -1.26 -3.17 -0.73; O 2.04 1.72 -2.26", "imaginary_wavenumber_cm⁻¹": 577}, "end": {"hydrogen_is": "a hydroxyl", "hydrogen": [{"nearest_O_Å": 0.975, "next_O_Å": 2.08, "between_those_O_Å": 3.05, "nearest_O's_metals": "Ga at 1.87 Å (4 O), In at 2.23 Å (6 O)", "Bader_charge_e": 0.59}]}, "end_over_the_start_eV": {"r²SCAN": 0.68, "HSE06": 0.74, "DD-PBE0": 0.76, "HISS": 0.8, "HSE06, relaxed": 0.75}, "barrier_eV": {"r²SCAN": 0.89, "HSE06": 0.92, "DD-PBE0": 0.93, "HISS": 0.98, "HSE06, relaxed": 0.92}, "barrier's_range_across_methods": {"eV": 0.09, "percent_of_their_mean": 10}, "zero-point_change_eV": -0.12, "other_saddles_that_slow_it": [{"over_r²SCAN's_highest_eV": {"r²SCAN": -0.03, "HSE06": -0.04, "DD-PBE0": -0.06, "HISS": -0.08}, "imaginary_wavenumber_cm⁻¹": 341, "zero-point_change_eV": -0.04, "prefactor_THz": {"100 °C": 170.0, "250 °C": 170.0, "400 °C": 170.0}}], "rates": {"100 °C": {"prefactor_THz": 330.0, "log10_of_the_rate_per_second": {"r²SCAN": 2.3, "HSE06": 2.0, "DD-PBE0": 1.8, "HISS": 1.3, "HSE06, relaxed": 1.9}, "range_in_decades": 1.0, "H's_rate_over_D's": 2.2}, "250 °C": {"prefactor_THz": 140.0, "log10_of_the_rate_per_second": {"r²SCAN": 5.4, "HSE06": 5.2, "DD-PBE0": 5.1, "HISS": 4.7, "HSE06, relaxed": 5.1}, "range_in_decades": 0.8, "H's_rate_over_D's": 1.9}, "400 °C": {"prefactor_THz": 88.0, "log10_of_the_rate_per_second": {"r²SCAN": 7.2, "HSE06": 7.0, "DD-PBE0": 6.9, "HISS": 6.6, "HSE06, relaxed": 7.0}, "range_in_decades": 0.6, "H's_rate_over_D's": 1.7}}, "notes": ["Its rates, and H's over D's (in r²SCAN), count the other saddle given too, while the barrier and the prefactor beside them are those of r²SCAN's highest alone. A height over it is from single points at both saddles, as the search left them, with spin tested only at a narrow gap. Relaxed HSE06 takes HSE06's."]}]}, {"charge": "−1", "start": {"hydrogen_is": "H on metal", "hydrogen": [{"nearest_O_Å": 2.546, "its_metals": "Ga at 1.67 Å (3 O), Zn at 1.69 Å (3 O)", "Bader_charge_e": -0.46}]}, "search": "43 relaxations at neighbouring places, 16 NEBs and 20 saddles", "ionising": "It can give electrons to the conduction band, as it becomes a hydroxyl. In r²SCAN the lowest such way found has its top 1.55 eV over the start. That is only an upper bound, and has no rate, since the band lies well over its true edge at this k-point.", "hops": [{"hop": "H moves among the metals", "saddles_on_the_way": 1, "H_moves_Å": [2.41], "film's_change": {"furthest_move": "O by 1.56 Å", "move_over_0.5_Å": "3 O and 2 Zn", "bonds_broken": "2 In–O, 1 Ga–O and 2 Zn–O", "bonds_made": "1 Ga–O and 3 Zn–O"}, "saddle": {"its_unstable_mode_moves_most": "Zn", "hydrogen": [{"nearest_O_Å": 2.431, "its_metals": "Ga at 1.62 Å (3 O), Zn at 1.92 Å (4 O)", "Bader_charge_e": -0.44}], "atoms_within_3.5_Å_of_the_moving_H_xyz": "H 0.00 0.00 0.00; Ga -0.39 0.35 -1.54; Zn -0.80 1.14 1.32; O 0.70 2.29 0.40; O -2.01 -0.59 -1.35; Ga 2.04 1.18 1.02; O -1.37 -0.54 2.33; O 1.15 -1.99 1.53; O 1.17 0.33 -2.54; O 1.14 0.61 2.55; O -0.88 2.08 -2.05; In -0.88 -2.48 1.67; O 3.12 0.12 0.04; O -2.94 1.89 0.16", "imaginary_wavenumber_cm⁻¹": 41}, "end": {"hydrogen_is": "H on metal", "hydrogen": [{"nearest_O_Å": 2.377, "its_metals": "Ga at 1.66 Å (4 O), Zn at 1.75 Å (4 O)", "Bader_charge_e": -0.44}]}, "end_over_the_start_eV": {"r²SCAN": 0.08, "HSE06": 0.07, "DD-PBE0": 0.09, "HISS": 0.12, "HSE06, relaxed": 0.05}, "barrier_eV": {"r²SCAN": 0.45, "HSE06": 0.49, "DD-PBE0": 0.52, "HISS": 0.59, "HSE06, relaxed": 0.48}, "barrier's_range_across_methods": {"eV": 0.14, "percent_of_their_mean": 28}, "zero-point_change_eV": -0.04, "rates": {"100 °C": {"prefactor_THz": 26.0, "log10_of_the_rate_per_second": {"r²SCAN": 7.4, "HSE06": 6.8, "DD-PBE0": 6.4, "HISS": 5.4, "HSE06, relaxed": 6.9}, "range_in_decades": 1.9, "H's_rate_over_D's": 1.1}, "250 °C": {"prefactor_THz": 22.0, "log10_of_the_rate_per_second": {"r²SCAN": 9.0, "HSE06": 8.6, "DD-PBE0": 8.4, "HISS": 7.6, "HSE06, relaxed": 8.7}, "range_in_decades": 1.4, "H's_rate_over_D's": 1.0}, "400 °C": {"prefactor_THz": 20.0, "log10_of_the_rate_per_second": {"r²SCAN": 10.0, "HSE06": 9.6, "DD-PBE0": 9.4, "HISS": 8.9, "HSE06, relaxed": 9.7}, "range_in_decades": 1.1, "H's_rate_over_D's": 1.0}}}, {"hop": "from H on metal to a hydroxyl", "saddles_on_the_way": 2, "H_moves_Å": [2.16], "film's_change": {"furthest_move": "Ga by 0.49 Å", "bonds_broken": "1 Ga–O", "bonds_made": "1 Ga–O"}, "saddle": {"its_unstable_mode_moves_most": "H", "hydrogen": [{"nearest_O_Å": 1.271, "next_O_Å": 2.61, "between_those_O_Å": 3.2, "nearest_O's_metals": "Ga at 1.91 Å (4 O), Ga at 2.09 Å (5 O), In at 2.37 Å (6 O)", "Bader_charge_e": 0.07}], "atoms_within_3.5_Å_of_the_moving_H_xyz": "H 0.00 0.00 0.00; O 1.00 0.78 0.07; Zn -1.53 -0.59 0.97; Ga -0.71 -1.06 -1.47; Ga 1.91 -0.62 1.00; O -1.19 0.58 -2.25; In -0.02 2.18 -1.55; O 0.82 -1.06 2.39; O 0.80 -1.24 -2.56; O -1.90 0.82 2.27; O 2.87 -1.62 -0.14; Ga 2.49 2.10 0.70; O -3.37 0.24 0.00; O -2.25 -2.17 -1.31; O -1.31 3.16 -0.17", "imaginary_wavenumber_cm⁻¹": 1215}, "end": {"hydrogen_is": "a hydroxyl", "hydrogen": [{"nearest_O_Å": 0.971, "next_O_Å": 2.09, "between_those_O_Å": 2.73, "nearest_O's_metals": "Ga at 1.97 Å (5 O), Ga at 2.24 Å (5 O), In at 2.40 Å (6 O)", "Bader_charge_e": 0.55}], "trapped_electrons": {"of_the_highest_filled_level": "Ga with 3 O has 21% (and gains 0.65 e), Zn with 3 O has 17% (and gains 0.41 e)", "closest_of_those_metals": "Ga–Zn at 2.53 Å, against 2.97 in the perfect film"}}, "end_over_the_start_eV": {"r²SCAN": 0.84, "HSE06": 0.84, "DD-PBE0": 0.89, "HISS": 1.1, "HSE06, relaxed": 0.83}, "barrier_eV": {"r²SCAN": 1.26, "HSE06": 1.29, "DD-PBE0": 1.34, "HISS": 1.54, "HSE06, relaxed": 1.29}, "barrier's_range_across_methods": {"eV": 0.28, "percent_of_their_mean": 21}, "zero-point_change_eV": -0.11, "rates": {"100 °C": {"prefactor_THz": 2000.0, "log10_of_the_rate_per_second": {"r²SCAN": -1.7, "HSE06": -2.2, "DD-PBE0": -2.9, "HISS": -5.5, "HSE06, relaxed": -2.1}, "range_in_decades": 3.8, "H's_rate_over_D's": 3.7}, "250 °C": {"prefactor_THz": 610.0, "log10_of_the_rate_per_second": {"r²SCAN": 2.7, "HSE06": 2.3, "DD-PBE0": 1.8, "HISS": -0.1, "HSE06, relaxed": 2.4}, "range_in_decades": 2.7, "H's_rate_over_D's": 2.2}, "400 °C": {"prefactor_THz": 380.0, "log10_of_the_rate_per_second": {"r²SCAN": 5.2, "HSE06": 4.9, "DD-PBE0": 4.5, "HISS": 3.0, "HSE06, relaxed": 4.9}, "range_in_decades": 2.1, "H's_rate_over_D's": 1.8}}, "notes": ["At the end, in r²SCAN, the highest filled level lies over the conduction edge or within 0.3 eV of it, so in a larger cell the band may take its electrons."]}]}], "note_on_the_runs": "A run of rough relaxations has up to four, with the time of all and the steps of the longest.", "run_times": ["rough r²SCAN relaxations of a search, in our DFT code, 16 runs (175 atoms): 234 to 2,244 s each on 4 vCPUs (AMD EPYC, Intel Xeon).", "rough r²SCAN bands, with their saddles and descents, in our DFT code, 45 runs (175 atoms): 271 to 5,207 s each on 8 vCPUs (AMD EPYC, Intel Xeon).", "rough r²SCAN bands, with their saddles and descents, in our DFT code, 16 runs (175 atoms): 429 to 4,230 s each on 4 vCPUs (AMD EPYC, Intel Xeon).", "r²SCAN saddle search and single point, in our DFT code, 7 runs (175 atoms): 197 to 1,480 s each on 8 vCPUs (AMD EPYC, Intel Xeon).", "single points in HSE06, DD-PBE0, HISS, with the search for lower states, in our DFT code, 12 runs (175 atoms): 41 to 75 s each on one H100.", "HSE06 saddle search and single point, in our DFT code, 6 runs (175 atoms): 33 to 40 s each on one H100.", "r²SCAN relaxation and single point, in our DFT code, 6 runs (175 atoms): 175 to 591 s each on 8 vCPUs (AMD EPYC, Intel Xeon).", "HSE06 relaxation and single point, in our DFT code, 6 runs (175 atoms): 25 to 36 s each on one H100.", "the whole cell's rough r²SCAN force constants, by finite differences, in our DFT code, 11 runs (175 atoms): 189 to 249 s each on one H100.", "single points in r²SCAN, HSE06, DD-PBE0, HISS, with the search for lower states, in our DFT code, 6 runs (175 atoms): 43 to 68 s each on one H100."]}